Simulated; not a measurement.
{"formula": "Sc4CoPdCu2", "space_group": "R-3m", "property": "altermagnetism and spin splitting", "method": {"name": "r²SCAN", "program": "dft", "known_error": "Its classing of a given order agreed with a second analysis for all 137 antiferromagnets in our tests, so it is as sure as the calculated order and structure."}, "notes": ["The remaining notes are on the crystal's structure and ground state.", "r²SCAN puts the magnetic metals Cr, Fe and Co too low in energy beside many of their compounds, so one that has been made can seem unstable, most of all where that element is among its competing phases.", "r²SCAN can give a metal moments that are too large, or that the real one lacks, and can choose the wrong order."], "structure": {"cell": {"a": 4.57, "c": 22.407}, "sites": [["Sc", "6c", 0, 0, 0.122], ["Sc", "6c", 0, 0, 0.3724], ["Co", "3a", 0, 0, 0], ["Pd", "3b", 0, 0, 0.5], ["Cu", "6c", 0, 0, 0.2521]], "relaxed_in": "r²SCAN", "starting_structure": "a calculated one from the Alexandria database"}, "values": {"is_altermagnet": false, "largest_spin_moment_within_a_sphere_μB": 1.38}, "ground_state": {"method": "r²SCAN", "program": "dft", "energy_above_hull_meV_per_atom": 27, "magnetic_order": "antiferromagnetic"}, "notes_on_the_results": {"notes": ["In the calculated order, spins are parallel out to 4.57 Å, and opposed in half of the Co–Co pairs at 7.92 Å and in half at 9.14 Å. The real crystal's pattern can be another.", "It isn't an altermagnet, since a translation takes one spin's atoms to the other's, which makes the two spins' bands the same at every k-point. None of the orders that were searched is one."]}}